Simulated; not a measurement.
{"series": "exchange with a surface group, as the strain changes (reaction: NH₃(g) + CH₃* → NH₂* + CH₄(g); crystal: GaN; face: (0001); cover of the other sites: H; other atom's group: H; at a surface Ga atom, with one top atom in four uncovered)", "what_changes": "the strain", "about": "These values are gathered from the members' own records, and the series may have further members that aren't given here. A pair of members is compared in the methods that have both. The methods disagree on it if two put it in opposite orders, each by more than any stated margin, and it's otherwise too close to tell if one is within that margin. Signs are counted likewise. A percentage is null where the mean size is within the margin. Agreement between methods doesn't show that they're right.", "quantities": [{"quantity": "the barrier from the lowest earlier minimum on the surface to the saddle, in eV", "methods_and_checks": ["Plane-wave PAW DFT on slabs in the DFT code, with no zero-point terms. A learned potential proposed the structures, r²SCAN+rVV10 converged them, and any other method is a single point on those. This sort of step hasn't been checked against measurements. Where 17 of our saddles' energies from the gas were set against experiments, mostly for small molecules on silicon and metals, r²SCAN+rVV10 was off by 0.38 eV on average (70% of their mean size), and too low in 16. On the same structures the error was 0.30 eV (55%) in rev-vdW-DF2, 0.28 eV (51%) in RPBE. RPBE has no dispersion term, so can put a state that dispersion binds, as it does a large adsorbed molecule, far too high. The methods' agreement is therefore also counted without it."], "members": [{"member": "strained by −3.0% in its plane", "note": "Its own record lists a doubt.", "r²SCAN+rVV10": 1.51, "HSE06-D3(BJ)": 1.58, "rev-vdW-DF2": 1.46, "RPBE": 1.48, "ωB97M-V": 1.69}, {"member": "strained by −1.5% in its plane", "note": "Its own record lists a doubt.", "r²SCAN+rVV10": 1.5, "HSE06-D3(BJ)": 1.58, "rev-vdW-DF2": 1.45, "RPBE": 1.49, "ωB97M-V": 1.68}, {"member": "none", "note": "Its own record lists a doubt.", "r²SCAN+rVV10": 1.5, "HSE06-D3(BJ)": 1.57, "rev-vdW-DF2": 1.45, "RPBE": 1.49, "ωB97M-V": 1.68}, {"member": "strained by +1.5% in its plane", "r²SCAN+rVV10": 1.5, "HSE06-D3(BJ)": 1.57, "rev-vdW-DF2": 1.45, "RPBE": 1.49, "ωB97M-V": 1.68}, {"member": "strained by +3.0% in its plane", "r²SCAN+rVV10": 1.49, "HSE06-D3(BJ)": 1.57, "rev-vdW-DF2": 1.45, "RPBE": 1.5, "ωB97M-V": 1.68}], "agreement": {"margin": 0.03, "all methods but RPBE": {"on_each_member's_sign": {"agree": 5, "disagree": 0}, "on_each_pair's_order": {"agree": 0, "disagree": 0, "too_close_to_tell": 10}}, "all methods": {"on_each_member's_sign": {"agree": 5, "disagree": 0}, "on_each_pair's_order": {"agree": 0, "disagree": 0, "too_close_to_tell": 10}}, "HSE06-D3(BJ) against r²SCAN+rVV10": {"on_each_member's_sign": {"agree": 5, "disagree": 0}, "on_each_pair's_order": {"agree": 0, "disagree": 0, "too_close_to_tell": 10}, "mean_difference": 0.074, "mean_absolute_difference_as_percent_of_the_mean_size": 4.9, "mean_absolute_difference_in_changes_between_members_as_percent_of_their_mean_size": null}, "rev-vdW-DF2 against r²SCAN+rVV10": {"on_each_member's_sign": {"agree": 5, "disagree": 0}, "on_each_pair's_order": {"agree": 0, "disagree": 0, "too_close_to_tell": 10}, "mean_difference": -0.048, "mean_absolute_difference_as_percent_of_the_mean_size": 3.2, "mean_absolute_difference_in_changes_between_members_as_percent_of_their_mean_size": null}, "ωB97M-V against r²SCAN+rVV10": {"on_each_member's_sign": {"agree": 5, "disagree": 0}, "on_each_pair's_order": {"agree": 0, "disagree": 0, "too_close_to_tell": 10}, "mean_difference": 0.182, "mean_absolute_difference_as_percent_of_the_mean_size": 12.1, "mean_absolute_difference_in_changes_between_members_as_percent_of_their_mean_size": null}, "RPBE against r²SCAN+rVV10": {"on_each_member's_sign": {"agree": 5, "disagree": 0}, "on_each_pair's_order": {"agree": 0, "disagree": 0, "too_close_to_tell": 10}, "mean_difference": -0.01, "mean_absolute_difference_as_percent_of_the_mean_size": 0.9, "mean_absolute_difference_in_changes_between_members_as_percent_of_their_mean_size": null}}}, {"quantity": "the largest rise on the whole way from the reactants to the products, any desorption included, in eV", "methods_and_checks": ["Plane-wave PAW DFT on slabs in the DFT code, with no zero-point terms. A learned potential proposed the structures, r²SCAN+rVV10 converged them, and any other method is a single point on those. This sort of step hasn't been checked against measurements. Where 17 of our saddles' energies from the gas were set against experiments, mostly for small molecules on silicon and metals, r²SCAN+rVV10 was off by 0.38 eV on average (70% of their mean size), and too low in 16. On the same structures the error was 0.30 eV (55%) in rev-vdW-DF2, 0.28 eV (51%) in RPBE. RPBE has no dispersion term, so can put a state that dispersion binds, as it does a large adsorbed molecule, far too high. The methods' agreement is therefore also counted without it."], "members": [{"member": "strained by −3.0% in its plane", "note": "Its own record lists a doubt.", "r²SCAN+rVV10": 1.51, "HSE06-D3(BJ)": 1.58, "rev-vdW-DF2": 1.46, "RPBE": 1.48, "ωB97M-V": 1.69}, {"member": "strained by −1.5% in its plane", "note": "Its own record lists a doubt.", "r²SCAN+rVV10": 1.5, "HSE06-D3(BJ)": 1.58, "rev-vdW-DF2": 1.45, "RPBE": 1.49, "ωB97M-V": 1.68}, {"member": "none", "note": "Its own record lists a doubt.", "r²SCAN+rVV10": 1.5, "HSE06-D3(BJ)": 1.57, "rev-vdW-DF2": 1.45, "RPBE": 1.49, "ωB97M-V": 1.68}, {"member": "strained by +1.5% in its plane", "r²SCAN+rVV10": 1.5, "HSE06-D3(BJ)": 1.57, "rev-vdW-DF2": 1.45, "RPBE": 1.49, "ωB97M-V": 1.68}, {"member": "strained by +3.0% in its plane", "r²SCAN+rVV10": 1.49, "HSE06-D3(BJ)": 1.57, "rev-vdW-DF2": 1.45, "RPBE": 1.5, "ωB97M-V": 1.68}], "agreement": {"margin": 0.03, "all methods but RPBE": {"on_each_member's_sign": {"agree": 5, "disagree": 0}, "on_each_pair's_order": {"agree": 0, "disagree": 0, "too_close_to_tell": 10}}, "all methods": {"on_each_member's_sign": {"agree": 5, "disagree": 0}, "on_each_pair's_order": {"agree": 0, "disagree": 0, "too_close_to_tell": 10}}, "HSE06-D3(BJ) against r²SCAN+rVV10": {"on_each_member's_sign": {"agree": 5, "disagree": 0}, "on_each_pair's_order": {"agree": 0, "disagree": 0, "too_close_to_tell": 10}, "mean_difference": 0.074, "mean_absolute_difference_as_percent_of_the_mean_size": 4.9, "mean_absolute_difference_in_changes_between_members_as_percent_of_their_mean_size": null}, "rev-vdW-DF2 against r²SCAN+rVV10": {"on_each_member's_sign": {"agree": 5, "disagree": 0}, "on_each_pair's_order": {"agree": 0, "disagree": 0, "too_close_to_tell": 10}, "mean_difference": -0.048, "mean_absolute_difference_as_percent_of_the_mean_size": 3.2, "mean_absolute_difference_in_changes_between_members_as_percent_of_their_mean_size": null}, "ωB97M-V against r²SCAN+rVV10": {"on_each_member's_sign": {"agree": 5, "disagree": 0}, "on_each_pair's_order": {"agree": 0, "disagree": 0, "too_close_to_tell": 10}, "mean_difference": 0.182, "mean_absolute_difference_as_percent_of_the_mean_size": 12.1, "mean_absolute_difference_in_changes_between_members_as_percent_of_their_mean_size": null}, "RPBE against r²SCAN+rVV10": {"on_each_member's_sign": {"agree": 5, "disagree": 0}, "on_each_pair's_order": {"agree": 0, "disagree": 0, "too_close_to_tell": 10}, "mean_difference": -0.01, "mean_absolute_difference_as_percent_of_the_mean_size": 0.9, "mean_absolute_difference_in_changes_between_members_as_percent_of_their_mean_size": null}}}, {"quantity": "the saddle's energy from the gas, in eV", "methods_and_checks": ["Plane-wave PAW DFT on slabs in the DFT code, with no zero-point terms. A learned potential proposed the structures, r²SCAN+rVV10 converged them, and any other method is a single point on those. This sort of step hasn't been checked against measurements. Where 17 of our saddles' energies from the gas were set against experiments, mostly for small molecules on silicon and metals, r²SCAN+rVV10 was off by 0.38 eV on average (70% of their mean size), and too low in 16. On the same structures the error was 0.30 eV (55%) in rev-vdW-DF2, 0.28 eV (51%) in RPBE. RPBE has no dispersion term, so can put a state that dispersion binds, as it does a large adsorbed molecule, far too high. The methods' agreement is therefore also counted without it."], "members": [{"member": "strained by −3.0% in its plane", "note": "Its own record lists a doubt.", "r²SCAN+rVV10": -0.47, "HSE06-D3(BJ)": -0.39, "rev-vdW-DF2": -0.28, "RPBE": 0.37, "ωB97M-V": -0.31}, {"member": "strained by −1.5% in its plane", "note": "Its own record lists a doubt.", "r²SCAN+rVV10": -0.47, "HSE06-D3(BJ)": -0.38, "rev-vdW-DF2": -0.29, "RPBE": 0.35, "ωB97M-V": -0.3}, {"member": "none", "note": "Its own record lists a doubt.", "r²SCAN+rVV10": -0.47, "HSE06-D3(BJ)": -0.38, "rev-vdW-DF2": -0.28, "RPBE": 0.36, "ωB97M-V": -0.29}, {"member": "strained by +1.5% in its plane", "r²SCAN+rVV10": -0.45, "HSE06-D3(BJ)": -0.36, "rev-vdW-DF2": -0.27, "RPBE": 0.36, "ωB97M-V": -0.27}, {"member": "strained by +3.0% in its plane", "r²SCAN+rVV10": -0.43, "HSE06-D3(BJ)": -0.33, "rev-vdW-DF2": -0.25, "RPBE": 0.37, "ωB97M-V": -0.25}], "agreement": {"margin": 0.03, "all methods but RPBE": {"on_each_member's_sign": {"agree": 5, "disagree": 0}, "on_each_pair's_order": {"agree": 1, "disagree": 0, "too_close_to_tell": 9}}, "all methods": {"on_each_member's_sign": {"agree": 0, "disagree": 5}, "on_each_pair's_order": {"agree": 0, "disagree": 0, "too_close_to_tell": 10}}, "HSE06-D3(BJ) against r²SCAN+rVV10": {"on_each_member's_sign": {"agree": 5, "disagree": 0}, "on_each_pair's_order": {"agree": 3, "disagree": 0, "too_close_to_tell": 7}, "mean_difference": 0.09, "mean_absolute_difference_as_percent_of_the_mean_size": 19.7, "mean_absolute_difference_in_changes_between_members_as_percent_of_their_mean_size": null}, "rev-vdW-DF2 against r²SCAN+rVV10": {"on_each_member's_sign": {"agree": 5, "disagree": 0}, "on_each_pair's_order": {"agree": 1, "disagree": 0, "too_close_to_tell": 9}, "mean_difference": 0.184, "mean_absolute_difference_as_percent_of_the_mean_size": 40.2, "mean_absolute_difference_in_changes_between_members_as_percent_of_their_mean_size": null}, "ωB97M-V against r²SCAN+rVV10": {"on_each_member's_sign": {"agree": 5, "disagree": 0}, "on_each_pair's_order": {"agree": 3, "disagree": 0, "too_close_to_tell": 7}, "mean_difference": 0.174, "mean_absolute_difference_as_percent_of_the_mean_size": 38.0, "mean_absolute_difference_in_changes_between_members_as_percent_of_their_mean_size": null}, "RPBE against r²SCAN+rVV10": {"on_each_member's_sign": {"agree": 0, "disagree": 5}, "on_each_pair's_order": {"agree": 0, "disagree": 0, "too_close_to_tell": 10}, "mean_difference": 0.82, "mean_absolute_difference_as_percent_of_the_mean_size": 179.0, "mean_absolute_difference_in_changes_between_members_as_percent_of_their_mean_size": null}}}, {"quantity": "the adsorption energy, in eV", "methods_and_checks": ["Plane-wave PAW DFT on slabs in the DFT code, with no zero-point terms. A learned potential proposed the structures, r²SCAN+rVV10 converged them, and any other method is a single point on those. This sort of step hasn't been checked against measurements. Where 17 of our saddles' energies from the gas were set against experiments, mostly for small molecules on silicon and metals, r²SCAN+rVV10 was off by 0.38 eV on average (70% of their mean size), and too low in 16. On the same structures the error was 0.30 eV (55%) in rev-vdW-DF2, 0.28 eV (51%) in RPBE. RPBE has no dispersion term, so can put a state that dispersion binds, as it does a large adsorbed molecule, far too high. The methods' agreement is therefore also counted without it."], "members": [{"member": "strained by −3.0% in its plane", "note": "Its own record lists a doubt.", "r²SCAN+rVV10": -1.98, "HSE06-D3(BJ)": -1.97, "rev-vdW-DF2": -1.74, "RPBE": -1.12, "ωB97M-V": -1.99}, {"member": "strained by −1.5% in its plane", "note": "Its own record lists a doubt.", "r²SCAN+rVV10": -1.98, "HSE06-D3(BJ)": -1.96, "rev-vdW-DF2": -1.74, "RPBE": -1.13, "ωB97M-V": -1.99}, {"member": "none", "note": "Its own record lists a doubt.", "r²SCAN+rVV10": -1.97, "HSE06-D3(BJ)": -1.95, "rev-vdW-DF2": -1.73, "RPBE": -1.13, "ωB97M-V": -1.98}, {"member": "strained by +1.5% in its plane", "r²SCAN+rVV10": -1.95, "HSE06-D3(BJ)": -1.93, "rev-vdW-DF2": -1.71, "RPBE": -1.13, "ωB97M-V": -1.96}, {"member": "strained by +3.0% in its plane", "r²SCAN+rVV10": -1.92, "HSE06-D3(BJ)": -1.9, "rev-vdW-DF2": -1.7, "RPBE": -1.13, "ωB97M-V": -1.93}], "agreement": {"margin": 0.03, "all methods but RPBE": {"on_each_member's_sign": {"agree": 5, "disagree": 0}, "on_each_pair's_order": {"agree": 2, "disagree": 0, "too_close_to_tell": 8}}, "all methods": {"on_each_member's_sign": {"agree": 5, "disagree": 0}, "on_each_pair's_order": {"agree": 0, "disagree": 0, "too_close_to_tell": 10}}, "HSE06-D3(BJ) against r²SCAN+rVV10": {"on_each_member's_sign": {"agree": 5, "disagree": 0}, "on_each_pair's_order": {"agree": 3, "disagree": 0, "too_close_to_tell": 7}, "mean_difference": 0.018, "mean_absolute_difference_as_percent_of_the_mean_size": 0.9, "mean_absolute_difference_in_changes_between_members_as_percent_of_their_mean_size": 13.3}, "rev-vdW-DF2 against r²SCAN+rVV10": {"on_each_member's_sign": {"agree": 5, "disagree": 0}, "on_each_pair's_order": {"agree": 2, "disagree": 0, "too_close_to_tell": 8}, "mean_difference": 0.236, "mean_absolute_difference_as_percent_of_the_mean_size": 12.0, "mean_absolute_difference_in_changes_between_members_as_percent_of_their_mean_size": 26.7}, "ωB97M-V against r²SCAN+rVV10": {"on_each_member's_sign": {"agree": 5, "disagree": 0}, "on_each_pair's_order": {"agree": 3, "disagree": 0, "too_close_to_tell": 7}, "mean_difference": -0.01, "mean_absolute_difference_as_percent_of_the_mean_size": 0.5, "mean_absolute_difference_in_changes_between_members_as_percent_of_their_mean_size": 0.0}, "RPBE against r²SCAN+rVV10": {"on_each_member's_sign": {"agree": 5, "disagree": 0}, "on_each_pair's_order": {"agree": 0, "disagree": 0, "too_close_to_tell": 10}, "mean_difference": 0.832, "mean_absolute_difference_as_percent_of_the_mean_size": 42.4, "mean_absolute_difference_in_changes_between_members_as_percent_of_their_mean_size": 113.3}}}, {"quantity": "the reaction energy, in eV", "methods_and_checks": ["Plane-wave PAW DFT on slabs in the DFT code, with no zero-point terms. A learned potential proposed the structures, r²SCAN+rVV10 converged them, and any other method is a single point on those. This sort of step hasn't been checked against measurements. Where 17 of our saddles' energies from the gas were set against experiments, mostly for small molecules on silicon and metals, r²SCAN+rVV10 was off by 0.38 eV on average (70% of their mean size), and too low in 16. On the same structures the error was 0.30 eV (55%) in rev-vdW-DF2, 0.28 eV (51%) in RPBE. RPBE has no dispersion term, so can put a state that dispersion binds, as it does a large adsorbed molecule, far too high. The methods' agreement is therefore also counted without it."], "members": [{"member": "strained by −3.0% in its plane", "note": "Its own record lists a doubt.", "r²SCAN+rVV10": -0.89, "HSE06-D3(BJ)": -0.82, "rev-vdW-DF2": -0.82, "RPBE": -0.73, "ωB97M-V": -0.83}, {"member": "strained by −1.5% in its plane", "note": "Its own record lists a doubt.", "r²SCAN+rVV10": -0.82, "HSE06-D3(BJ)": -0.75, "rev-vdW-DF2": -0.77, "RPBE": -0.67, "ωB97M-V": -0.76}, {"member": "none", "note": "Its own record lists a doubt.", "r²SCAN+rVV10": -0.75, "HSE06-D3(BJ)": -0.67, "rev-vdW-DF2": -0.7, "RPBE": -0.61, "ωB97M-V": -0.68}, {"member": "strained by +1.5% in its plane", "r²SCAN+rVV10": -0.68, "HSE06-D3(BJ)": -0.59, "rev-vdW-DF2": -0.63, "RPBE": -0.54, "ωB97M-V": -0.61}, {"member": "strained by +3.0% in its plane", "r²SCAN+rVV10": -0.6, "HSE06-D3(BJ)": -0.51, "rev-vdW-DF2": -0.56, "RPBE": -0.47, "ωB97M-V": -0.52}], "agreement": {"margin": 0.03, "all methods but RPBE": {"on_each_member's_sign": {"agree": 5, "disagree": 0}, "on_each_pair's_order": {"agree": 10, "disagree": 0}}, "all methods": {"on_each_member's_sign": {"agree": 5, "disagree": 0}, "on_each_pair's_order": {"agree": 10, "disagree": 0}}, "HSE06-D3(BJ) against r²SCAN+rVV10": {"on_each_member's_sign": {"agree": 5, "disagree": 0}, "on_each_pair's_order": {"agree": 10, "disagree": 0}, "mean_difference": 0.08, "mean_absolute_difference_as_percent_of_the_mean_size": 10.7, "mean_absolute_difference_in_changes_between_members_as_percent_of_their_mean_size": 8.3}, "rev-vdW-DF2 against r²SCAN+rVV10": {"on_each_member's_sign": {"agree": 5, "disagree": 0}, "on_each_pair's_order": {"agree": 10, "disagree": 0}, "mean_difference": 0.052, "mean_absolute_difference_as_percent_of_the_mean_size": 7.0, "mean_absolute_difference_in_changes_between_members_as_percent_of_their_mean_size": 8.3}, "ωB97M-V against r²SCAN+rVV10": {"on_each_member's_sign": {"agree": 5, "disagree": 0}, "on_each_pair's_order": {"agree": 10, "disagree": 0}, "mean_difference": 0.068, "mean_absolute_difference_as_percent_of_the_mean_size": 9.1, "mean_absolute_difference_in_changes_between_members_as_percent_of_their_mean_size": 6.9}, "RPBE against r²SCAN+rVV10": {"on_each_member's_sign": {"agree": 5, "disagree": 0}, "on_each_pair's_order": {"agree": 10, "disagree": 0}, "mean_difference": 0.144, "mean_absolute_difference_as_percent_of_the_mean_size": 19.3, "mean_absolute_difference_in_changes_between_members_as_percent_of_their_mean_size": 9.7}}}]}